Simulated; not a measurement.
{"fragment": "PH3", "formula": "PH3", "face": "δ-Ni₂Si(100)", "about": "Part of a network of reactions for the thermal atomic layer deposition of Ni2Si on itself. The slab was cut from the crystal at rev-vdW-DF2's lattice (a = 5.016, b = 3.715, c = 7.040 Å), and is 6.9 Å thick, with its lowest 44% of atoms held and Ni outermost. In rev-vdW-DF2 it had the lowest surface energy, by only 1 to 3%, of 57 endings of 9 low-index faces that aren't polar, each in its smallest cell, at chemical potentials midway between those of the film's equilibria with its two neighbouring solids. In rev-vdW-DF2's tests of this slab with Cl, CO and an adatom, a finer k-mesh than the energies' moved an energy of adsorption by up to 0.007 eV (0.5%), a wider cell (where the site was the same) by 0.009 eV (0.7%), and more held layers by 0.07 eV (5.0%), where the percentages are of those energies' mean size. The film is taken to be this form of the crystal, though it may grow in another, or be amorphous.", "method": "Plane-wave PAW DFT. rev-vdW-DF2 made the structures and vibrations, from starts that learned potentials proposed, and r²SCAN+rVV10, optB88-vdW and RPBE are single points on those structures. optB88-vdW is close kin to rev-vdW-DF2, so their agreement shows little, and RPBE has no dispersion, so it binds large fragments too weakly. A star marks what is adsorbed. Each fragment is alone in its cell on a clean face, where a film that grows is crowded and rough. Energies are electronic, with no zero-point energy unless they say so. The slab is Ni48Si24, with its lowest 32 atoms held, in a cell of 1.05 nm² by 22.5 Å, with a dipole correction. Its k-mesh is 2×2 shifted for structures and 3×3 for energies, which are extrapolated from a Gaussian smearing of 0.2 eV. Each energy had a search for lower electronic states. rev-vdW-DF2's also tested for a magnet, and the other methods have spin only where it found one. Free molecules and solids were relaxed in rev-vdW-DF2 too, in cells and meshes of their own, and each method has one cutoff for them and the slab. Atoms count as bonded within 1.22 times the sum of their covalent radii plus 0.1 Å, and hollows of different stacking aren't told apart. Wavenumbers are with the slab held still, so by the reduced mass the stretch of a bond to one of its atoms is too low, by up to about half where that atom is much the lighter.", "search": "The learned potential PET-MAD relaxed 32 starts, which were made by docking it at random sites. It then tried 16 changes to the lowest. Another learned potential relaxed 96 more starts. DFT relaxed 3 of the proposed structures.", "known_errors": ["Against 9 binding energies of H, O and small molecules on Ru, Rh and Ir, derived from measurements, the mean absolute error was 0.33 eV (29% of the mean size) in rev-vdW-DF2, 0.49 (43%) in r²SCAN+rVV10, 0.33 (29%) in optB88-vdW and 0.29 (25%) in RPBE. In rev-vdW-DF2, all of them were too strong. RPBE's error is mostly that of NH₃ and two alkanes, which it binds too weakly or not at all. In rev-vdW-DF2, 7 differences between them of over 0.2 eV (0.61 on average) were 25% off, and 100% had the right sign. So rev-vdW-DF2 missed our pass mark (0.2 eV and 25%, with differences under 50% off and 85% right in sign). Trends between faces are barely tested. No measured case had a halogen, a precursor or a large ligand, or was on Mo or a compound.", "A random 75 early fragments were searched again, about three times as hard and from another seed. In rev-vdW-DF2 that found a state over 0.1 eV lower (3% of a mean formation energy) in 6 of them, by at most 0.8 eV. The larger ones among them had had about 50 to 65 starts on PET-MAD, where later ones have 112."], "first_starts_that_became_something_else_on_PET-MAD": {"PH2* + H*": 3}, "adsorption_energy_eV": {"reaction": "PH3(g) → PH3*", "rev-vdW-DF2": -1.53, "r²SCAN+rVV10": -1.71, "optB88-vdW": -1.51, "RPBE": -1.08, "range": "0.63 eV, 43% of their mean size (0.20 eV without RPBE)", "signs": "agree"}, "desorption": {"about": "Whole, by detailed balance with an ideal gas, assuming that every collision sticks with no barrier, on 15 sites a nm². It may react sooner. The adsorbate's atoms vibrate harmonically on a rigid slab, with imaginary modes and those under 50 cm⁻¹ raised to that, which understates the entropy of what is loosely bound.", "°C": [200, 300, 400], "rev-vdW-DF2_zero_point_change_on_adsorbing_eV": 0.09, "free_energy_of_adsorption_at_10_Pa_eV": {"rev-vdW-DF2": [-0.38, -0.16, 0.06], "r²SCAN+rVV10": [-0.56, -0.34, -0.13], "optB88-vdW": [-0.36, -0.14, 0.07], "RPBE": [0.07, 0.29, 0.5]}, "log10_rate_constant_per_s": {"rev-vdW-DF2": [0.1, 2.7, 4.5], "r²SCAN+rVV10": [-1.9, 1.1, 3.1], "optB88-vdW": [0.3, 2.8, 4.6], "RPBE": [4.8, 6.6, 7.8], "range": [6.7, 5.5, 4.7], "range_without_RPBE": [2.2, 1.7, 1.5]}}, "in_rev-vdW-DF2": {"bonded": "P to 1 Ni", "bonds_to_the_slab_Å": {"P1–Ni(s)": [2.15]}, "own_bonds_Å": {"P1–H2": 1.42, "P1–H3": 1.42, "P1–H4": 1.42}, "bader_charge_e": 0.15, "bader_charges_e": {"P1": 1.52, "H2": -0.46, "H3": -0.46, "H4": -0.46}, "work_function_eV": {"clean": 4.95, "with_it": 4.35}, "d_band_centre_of_the_bonded_atoms_when_clean_eV": -1.33, "largest_move_of_a_slab_atom_Å": 0.08, "wavenumbers_cm-1": "52 60 82 279 471 477 992 1084 1089 2330 2334 2335", "poses_and_their_eV_above_it_on_the_structures_mesh": [["P to 1 Ni", 0.0], ["P to 3 Ni; H to 1 Ni (×2)", 0.3]], "structure_Å": "P1 0.00 0.00 2.22; H2 -1.20 0.36 2.91; H3 0.23 -1.24 2.89; H4 0.89 0.79 3.00; Ni(s) 0.06 0.08 0.08"}, "run_times": ["a search for a fragment's poses with the learned potential PET-MAD (76 atoms): 123 s on 16 vCPUs (AMD EPYC).", "relaxations with a learned potential, and not DFT (76 atoms): 7 s on one shared H100.", "rev-vdW-DF2 relaxation of a slab, 4 runs (72 to 76 atoms): 23 to 236 s each on 16 vCPUs (AMD EPYC, Intel Xeon).", "rev-vdW-DF2 single point on a slab, with a search for lower electronic states, 3 runs (72 to 76 atoms): 21 to 200 s each on 16 vCPUs (AMD EPYC).", "r²SCAN+rVV10 single point on a slab, with a search for lower electronic states, 2 runs (72 to 76 atoms): 89 to 175 s each on 16 vCPUs (AMD EPYC, Intel Xeon).", "optB88-vdW single point on a slab, with a search for lower electronic states, 2 runs (72 to 76 atoms): 32 to 39 s each on 16 vCPUs (AMD EPYC).", "RPBE single point on a slab, with a search for lower electronic states, 2 runs (72 to 76 atoms): 26 to 30 s each on 16 vCPUs (AMD EPYC).", "rev-vdW-DF2 force constants of an adsorbate by finite differences in the DFT code (76 atoms): 433 s on 16 vCPUs (Intel Xeon)."]}